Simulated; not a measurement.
{"formula": "TlBiMnF6", "space_group": "P-31c", "property": "relaxed structure and formation energy", "method": {"name": "r²SCAN+U (U = 1.7 eV on Mn)", "program": "dft", "known_error": "On oxides and halides with a U in our tests, it missed measured formation enthalpies by 0.03 eV per atom and volumes by 1% on average. Its competing phases and elements may have used any of our builds. Put on one zero, their energies agreed within 0.13 meV per atom in nine of ten, but about one magnetic run in fifty ended in another state."}, "notes": ["A learned potential took the relaxation's first steps, and DFT finished it. No distortion of lower symmetry was looked for, except any that an order of spins or orbitals brings, so the crystal may be unstable against one.", "The values with spin–orbit coupling rest on a further run, with no atom moved and the spins started along c. All the others leave it out. In our tests on four compounds of Pb, formation energies lay 0.12 eV per atom below measured enthalpies on average without the coupling, and 0.03 below with it.", "The hull is built from a list of measured and predicted phases of these elements, in the same method. Most of those were relaxed by a learned potential and then loosely by DFT, which in a few left the potential's cell as it was.", "The energies of the metals with a U, and of O₂, F₂ and Cl₂, each have a shift that is fitted to measured formation enthalpies.", "In our tests on fluorides of Cr and Co, the method favoured the metal's higher valence by about 0.2 eV per metal atom, which bears on the energy above the hull.", "Our list of phases has no other structure of this formula, so none was compared.", "In our tests on five chlorides and bromides, the gap in r²SCAN with a U was up to 1.5 eV too narrow. We have tested no fluoride, whose gap may be several eV too narrow.", "With spin–orbit coupling a gap in r²SCAN+U is usually too narrow, so it needn't be nearer the real one than the gap without.", "r²SCAN+U can choose the wrong magnetic order, or give one to a crystal that really has none."], "caution": "Some of these results are doubtful; see the notes after them.", "structure": {"cell": {"a": 6.008, "c": 11.139}, "sites": [["Tl", "2b", 0, 0, 0], ["Bi", "2c", "1/3", "2/3", 0.25], ["Mn", "2d", "2/3", "1/3", 0.25], ["F", "12i", 0.0179, 0.3878, 0.6473]], "relaxed_in": "r²SCAN+U (U = 1.7 eV on Mn)", "before_relaxation": {"source": "a calculated one from the Alexandria database", "space_group": "P-31c", "cell": {"a": 6.078, "c": 11.295}, "sites": [["Tl", "2b", 0, 0, 0], ["Bi", "2c", "1/3", "2/3", 0.25], ["Mn", "2d", "2/3", "1/3", 0.25], ["F", "12i", 0.0161, 0.3869, 0.6476]]}}, "values": {"formation_energy_eV_per_atom": -2.507, "energy_above_hull_meV_per_atom": 94, "band_gap_eV": 3.78, "gap_is_direct": false, "least_direct_gap_eV": 3.83, "density_g_per_cm3": 5.55, "volume_Å3_per_atom": 19.35, "magnetic_order": "ferromagnetic", "kind_of_order_is_decided_in_this_method": false, "net_moment_μB_per_formula_unit": 5.0, "formation_energy_with_spin_orbit_eV_per_atom": -2.42, "band_gap_with_spin_orbit_eV": 3.01, "dimensions_of_bonding": 3, "is_polar": false, "nearest_neighbours_Å": {"Mn–F": 2.13, "Bi–F": 2.28, "Tl–F": 2.81}, "neighbours": {"Tl": "6 F at 2.81 Å [TlF₆ octahedron]", "Bi": "6 F at 2.28 Å [BiF₆ octahedron, angles 73 to 97°]", "Mn": "6 F at 2.13 Å [MnF₆ octahedron, angles 79 to 94°]", "F": "1 Mn at 2.13 Å, 1 Bi at 2.28 Å (Mn–F–Bi 104°) and 1 Tl at 2.81 Å"}, "shortest_distances_of_other_pairs_Å": {"Bi–Mn": 3.47}, "lowest_mixture_of_other_formulas": [{"formula": "TlMnF3", "space_group": "Pm-3m", "share_of_atoms": 0.556, "formation_energy_eV_per_atom": -2.581, "structure_is_from": "the Materials Project"}, {"formula": "BiF3", "space_group": "Pnma", "share_of_atoms": 0.444, "formation_energy_eV_per_atom": -2.628, "structure_is_from": "the Materials Project"}], "energy_above_that_mixture_meV_per_atom": 94}, "notes_on_the_results": {"notes": ["Another state ties with parallel spins, which are shown by convention.", "The lowest orders that were compared lie within 1 meV per magnetic atom of each other, so in this method the crystal would order only below about 10 K, if at all, unless other pairs of spins couple more strongly.", "Through its 6 F, Tl shares corners with 6 Bi and 6 Mn. Through its 6 F, Bi shares edges with 3 Mn, and corners with 6 Tl. Through its 6 F, Mn shares edges with 3 Bi, and corners with 6 Tl.", "The formation energy is relative to hcp Tl, rhombohedral Bi, Mn's fitted energy and F₂'s fitted energy.", "The magnetic order is undecided, since the lowest states are too close to rank with confidence.", "The gap depends on the order: in r²SCAN+U and on the same k-points, another state, with opposed spins and no net moment, has a gap that is 0.15 eV wider.", "Occupations of the d shells' natural orbitals, out of 1 for each spin, with U = 1.7 eV on Mn: Mn, majority 1.00 × 3, 0.99 × 2 and minority 0.07 × 2, 0.02 × 3.", "The band gap runs from the top of the valence bands at a point near k = (0.66, −0.33, 0.45) in the majority spin to the bottom of the conduction bands at M in the other. The least direct gap within one spin lies at a point near k = (0.62, −0.29, 0.42). Here k is in the reciprocal axes of the conventional cell."]}, "run_times": {"relaxation_and_ground_state": ["The learned potential PET-OMat, first guess at the structure, which DFT may not use (18 atoms): 11 s on 4 vCPUs (Intel Xeon).", "r²SCAN+U single point, 3 runs (18 atoms, 32 k-points, spin-polarised): from 18 s (light settings) to 24 s on 4 vCPUs (Intel Xeon), summing to 62 s.", "r²SCAN+U single point, 4 runs (36 atoms, 16 k-points, spin-polarised, light settings): 9 to 15 s each on 16 vCPUs (Intel Xeon), summing to 47 s.", "r²SCAN+U relaxation, 3 runs (spin-polarised): from 17 s (18 atoms, 144 k-points, 2 steps) to 61 s (36 atoms, 72 k-points, 2 steps) on 16 vCPUs (Intel Xeon), summing to 98 s.", "r²SCAN+U single point with band energies, 4 runs (18 atoms, spin-polarised): from 12 s (32 k-points, bands at 15 k-points) to 35 s (144 k-points, bands at 43 k-points) on 16 vCPUs, summing to 92 s.", "r²SCAN+U+SOC single point with band energies, 2 runs (18 atoms, 32 k-points): 25 s (with a search for the band edges over many further k-points) and 44 s (bands at 15 k-points) on 16 vCPUs (Intel Xeon).", "Together these used 86 vCPU-minutes."]}}